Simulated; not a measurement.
{"molecule": "Si(OtBu)2", "what": "How bis(tert-butoxo)silicon ionises, takes up an electron and breaks into ions, in the gas", "formula": "C8H18O2Si", "ligands": {"OtBu": "tert-butoxo"}, "about": "Each species is calculated as one molecule in vacuum, in its lowest form found. Molecules are chosen to fill series, and some have never been made.", "series": ["The ions of M(OtBu)2, in the gas", "The ions of SiX2, in the gas", "The ions of Si(OH)₂₋ₙ(OtBu)ₙ, in the gas", "The ions of Si(OtBu)ₙ, in the gas", "Ions by the loss of OtBu from M(OtBu)2, in the gas", "Ions by the loss of X from SiX2, in the gas", "Ions by the loss of OtBu from Si(OtBu)ₙ, in the gas"], "method": {"program": "PySCF 2.15.1, with density fitting. Our own code converges most of its orbitals, by direct minimisation, moves the atoms, and does some of its sums in a faster order.", "structures": "Relaxed in ωB97X-D3(BJ) and def2-TZVP (def2-SVP on C and H past 12 atoms), with core potentials beyond Kr, and with diffuse s and p functions for an anion. Differences of its forces gave the harmonic vibrations. Hirshfeld's charges and spins rest on spherical, spin-restricted Hartree–Fock atoms in their ground configurations, with fractional fillings.", "search": "A neutral's shapes, conformers and spins were searched with the learned potential OrbMol-v2, and then with DFT. Each ion was relaxed in its likely spins, first in def2-SVP, from the neutral's structure, from forms that the potential proposed and, with up to 8 atoms, from stretched and bent ones. It's the lowest form that any start reached, even if its bonds changed. Other isomers weren't searched for, and may lie lower.", "energies": "Differences of single points on those structures, with all electrons and scalar relativity (X2C), in x2c-TZVPPall with diffuse s, p and d functions (on H, x2c-TZVPall with a diffuse s). Each electronic state is the lowest found in ωB97X-D3(BJ), and the other methods start from it. Open shells are unrestricted, and so is a singlet where that was found to lower it. The main method is ωB97M-V, whose VV10 term is added after convergence, and B2GP-PLYP is a double hybrid. Each species has the spin that is lowest in ωB97M-V, unless all three other functionals put another lower. PBE0, and r²SCAN more so, tend to spread a hole or an extra electron too widely, which makes such ions too stable. An anion counts only if it holds its electron, in ωB97M-V and at its own structure, since the energy of one that doesn't depends on the basis.", "shared_terms": "Every method's value includes the same spin–orbit shift, from two-component X2C with Boettger's screening, in a split-valence basis, with 30% exact and 70% non-collinear Slater exchange, whose spin part is scaled where a transition metal's spin would otherwise change. In tests that scaling itself lowered a state by up to 0.14 eV (2% of an ionisation energy), and which states had it isn't recorded. The shift can also miss much of a degenerate level's lowering, which matters most in small radicals of heavy metals. Adiabatic values and thresholds are for 0 K, with the same unscaled zero-point energies. Vertical ones have none. An affinity is positive where the anion lies below the neutral.", "neutrals_whose_search_was_refined_in_PBE0-D3(BJ)_in_dft": ["OtBu"]}, "checks_against_measurements": ["On 58 measured vertical ionisation energies of main-group molecules (all closed-shell, and mostly halides, hydrides and organics), ωB97M-V is off by a mean of 0.14 eV (1.3%), which passes the limit of 3% that was set beforehand, as do its trends. It had no case like this one, so this counts as unchecked.", "On 34 measured adiabatic ionisation energies of main-group molecules (mostly small hydrides, halides and alkyls, and none of Ga, In, Sn or Zn), ωB97M-V is off by a mean of 0.16 eV (1.6%), which passes the limit of 3% that was set beforehand, as do its trends. It had no case like this one, so this counts as unchecked.", "On 16 measured thresholds of dissociative ionisation (of halomethanes, three hydrides and three carbonyls), ωB97M-V is off by a mean of 0.25 eV (2.1%), which passes the limit of 3% that was set beforehand, as do its trends. It had no case like this one, so this counts as unchecked.", "Vertical affinities and the other thresholds have no check of their own."], "check_of_the_search": "120 of these molecules, of up to 25 atoms, were drawn at random and calculated again from other starts, with twice the search. Of 63 main-group ones, 59 kept their ionisation energies and adiabatic affinity within 0.05 eV (about 0.5% of an ionisation energy), and in 1 a value changed by over 0.2 eV or only one search found the ion. Of 57 with a transition metal, 54 kept their ionisation energies and adiabatic affinity within 0.05 eV (about 0.5% of an ionisation energy), and in none a value changed by over 0.2 eV or only one search found the ion.", "check_in_a_second_code": "Psi4 1.11 repeated ωB97M-V's single points for 56 small molecules drawn at random, from its own first guess and with no search for the electronic state. Of 99 adiabatic ionisation energies and affinities, 88 agree within 0.02 eV (about 0.2% of an ionisation energy, or 1% of an affinity), and 9 differ by over 0.1 eV. In 8 of those Psi4's total energies are the higher, as they would be if it stopped in a higher state. The median difference is 0.3 meV. ", "ionisation": {"vertical_ionisation_energy": {"eV": {"ωB97M-V": 8.53, "PBE0-D3(BJ)": 8.28, "r²SCAN-D4": 8.1, "B2GP-PLYP-D3(BJ)": 8.38}, "agreement": "They agree on its sign, and span 0.43 eV (5% of ωB97M-V's).", "of_which_eV": {"spin–orbit": 0.0}}, "adiabatic_ionisation_energy": {"eV": {"ωB97M-V": 7.95, "PBE0-D3(BJ)": 7.71, "r²SCAN-D4": 7.55, "B2GP-PLYP-D3(BJ)": 7.77}, "agreement": "They agree on its sign, and span 0.40 eV (5% of ωB97M-V's).", "of_which_eV": {"zero-point": -0.01, "spin–orbit": 0.0}}, "the_ion's_relaxation_from_the_neutral's_structure_in_ωB97M-V_eV": -0.57, "the_orbital_that_is_emptied_in_ωB97M-V": {"percent_on": {"Si 3s": 36, "Si 3p": 25, "O 2p": 24, "C 2p": 8}, "rms_radius_Å": 1.8, "without_that_electron_it_is_a": "doublet"}}, "attachment": {"notes": ["At the neutral's structure, Si(OtBu)2⁻ isn't bound in these calculations, so no vertical affinity is given.", "The lowest form found of Si(OtBu)2⁻ doesn't hold its electron in ωB97M-V."]}, "breaking": {"a_threshold_is": "The least energy that an electron has to bring, for two parts at rest in their lowest forms. An ion can appear later than that, since no barrier or rate of breaking is calculated, and attachment happens only at the molecule's resonances, which aren't calculated either. A negative threshold means that the step gives out energy. To break a bond into neutrals or an ion pair, an electron usually has to excite the molecule first, which can take several eV more than the energy given. Only the breaks that are listed were calculated, and another, such as one within a ligand or the loss of H2 or HX, may need less.", "breaks": [{"parts": [{"species": "Si(OtBu)", "name": "(tert-butoxo)silicon", "spins": {"Si(OtBu)": "doublet", "Si(OtBu)⁺": "singlet", "Si(OtBu)⁻": "triplet"}, "in_ωB97M-V_eV": {"adiabatic ionisation energy": 5.68, "adiabatic electron affinity": 0.31}}, {"species": "OtBu", "name": "tert-butoxyl radical", "spins": {"OtBu": "doublet", "OtBu⁺": "singlet", "OtBu⁻": "singlet"}, "in_ωB97M-V_eV": {"adiabatic electron affinity": 1.78}, "notes": ["OtBu⁺ has 1 stretched or broken C–C bond (2.40 Å) and 1 new C–O contact at a bonding distance (1.47 Å).", "In the search's def2-SVP, the lowest form with the neutral's bonds is a triplet 3.6 eV higher, which may not be a minimum."]}], "thresholds": [{"bond dissociation energy at 0 K": "Si(OtBu)2 → Si(OtBu) + OtBu", "eV": {"ωB97M-V": 4.86, "PBE0-D3(BJ)": 4.57, "r²SCAN-D4": 4.55, "B2GP-PLYP-D3(BJ)": 4.83}, "agreement": "They agree on its sign, and span 0.31 eV (6% of ωB97M-V's).", "of_which_eV": {"zero-point": -0.13, "spin–orbit": 0.0}}, {"dissociative ionisation": "e⁻ + Si(OtBu)2 → Si(OtBu)⁺ + OtBu + 2 e⁻", "eV": {"ωB97M-V": 10.53, "PBE0-D3(BJ)": 10.55, "r²SCAN-D4": 10.54, "B2GP-PLYP-D3(BJ)": 10.61}, "agreement": "They agree on its sign, and span 0.08 eV (1% of ωB97M-V's).", "of_which_eV": {"zero-point": -0.11, "spin–orbit": 0.0}, "dissociation_energy_of_Si(OtBu)2⁺_into_these_in_ωB97M-V_eV": 2.58}, {"dissociative ionisation": "e⁻ + Si(OtBu)2 → Si(OtBu) + OtBu⁺ (rearranged) + 2 e⁻", "eV": {"ωB97M-V": 10.68, "PBE0-D3(BJ)": 10.48, "r²SCAN-D4": 10.48, "B2GP-PLYP-D3(BJ)": 10.64}, "agreement": "They agree on its sign, and span 0.20 eV (2% of ωB97M-V's).", "of_which_eV": {"zero-point": -0.08, "spin–orbit": 0.0}, "dissociation_energy_of_Si(OtBu)2⁺_into_these_in_ωB97M-V_eV": 2.73}, {"dissociative attachment": "e⁻ + Si(OtBu)2 → Si(OtBu)⁻ + OtBu", "eV": {"ωB97M-V": 4.54, "PBE0-D3(BJ)": 4.06, "r²SCAN-D4": 3.96, "B2GP-PLYP-D3(BJ)": 4.5}, "agreement": "They agree on its sign, and span 0.58 eV (13% of ωB97M-V's).", "of_which_eV": {"zero-point": -0.16, "spin–orbit": 0.0}}, {"dissociative attachment": "e⁻ + Si(OtBu)2 → Si(OtBu) + OtBu⁻", "eV": {"ωB97M-V": 3.08, "PBE0-D3(BJ)": 2.91, "r²SCAN-D4": 2.84, "B2GP-PLYP-D3(BJ)": 3.0}, "agreement": "They agree on its sign, and span 0.24 eV (8% of ωB97M-V's).", "of_which_eV": {"zero-point": -0.18, "spin–orbit": 0.0}}, {"ion pair": "e⁻ + Si(OtBu)2 → Si(OtBu)⁺ + OtBu⁻ + e⁻", "eV": {"ωB97M-V": 8.76, "PBE0-D3(BJ)": 8.89, "r²SCAN-D4": 8.83, "B2GP-PLYP-D3(BJ)": 8.78}, "agreement": "They agree on its sign, and span 0.13 eV (1% of ωB97M-V's).", "of_which_eV": {"zero-point": -0.16, "spin–orbit": 0.0}}]}], "notes": ["In ωB97M-V the lowest dissociative ionisation here is e⁻ + Si(OtBu)2 → Si(OtBu)⁺ + OtBu + 2 e⁻, at 10.53 eV. Another is lower in PBE0-D3(BJ) and r²SCAN-D4.", "In ωB97M-V the lowest dissociative attachment here is e⁻ + Si(OtBu)2 → Si(OtBu) + OtBu⁻, at 3.08 eV. It's the lowest in the other methods too."]}, "structures": [{"species": "Si(OtBu)2", "spin": "singlet", "spins_relaxed": ["singlet", "triplet"], "starts_relaxed": {"by the learned potential": 38, "by DFT": 2}, "in_ωB97X-D3(BJ)": {"parts": [{"part": "Si", "count": 1, "Hirshfeld_charge_e": 0.25}, {"part": "OtBu", "count": 1, "distances_Å": {"Si–O": 1.658}, "Hirshfeld_charge_e": -0.11}, {"part": "OtBu", "count": 1, "distances_Å": {"Si–O": 1.633}, "Hirshfeld_charge_e": -0.14}], "angles_degrees": {"O–Si–O": [103]}, "zero_point_energy_eV": 6.925, "atoms_Å": "Si 0.000 0.000 0.000; C -1.246 2.855 0.991; C -2.115 1.773 0.346; C -2.810 0.922 1.411; C -3.142 2.398 -0.598; O -1.290 0.925 -0.477; H -0.708 3.422 0.215; H -0.506 2.408 1.672; H -1.866 3.558 1.569; H -3.385 0.113 0.935; H -3.501 1.536 2.010; H -2.072 0.470 2.093; H -3.822 3.068 -0.049; H -2.633 2.980 -1.382; H -3.740 1.612 -1.084; C 1.035 -1.642 -3.498; C 0.066 -0.700 -2.783; C -1.369 -1.219 -2.890; C 0.185 0.720 -3.340; O 0.469 -0.701 -1.398; H 0.798 -1.701 -4.572; H 0.971 -2.652 -3.067; H 2.069 -1.282 -3.385; H -1.442 -2.222 -2.442; H -1.672 -1.290 -3.947; H -2.063 -0.546 -2.368; H -0.054 0.729 -4.416; H 1.213 1.092 -3.211; H -0.506 1.398 -2.820"}}, {"species": "Si(OtBu)2⁺", "spin": "doublet", "⟨S²⟩_in_ωB97M-V": 0.75, "starts_relaxed": {"by the learned potential": 30, "by DFT": 3}, "in_ωB97X-D3(BJ)": {"parts": [{"part": "Si", "count": 1, "Hirshfeld_charge_e": 0.69, "Hirshfeld_spin": 0.67}, {"part": "OtBu", "count": 2, "distances_Å": {"Si–O": 1.572}, "Hirshfeld_charge_e": 0.15, "Hirshfeld_spin": 0.17}], "angles_degrees": {"O–Si–O": [117]}, "zero_point_energy_eV": 6.911, "atoms_Å": "Si 0.000 0.000 0.000; C -1.732 1.354 2.386; C -1.642 2.036 1.028; C -2.997 2.507 0.522; C -0.590 3.135 0.990; O -1.216 0.996 0.039; H -0.743 0.991 2.715; H -2.439 0.512 2.357; H -2.086 2.072 3.141; H -2.911 2.933 -0.488; H -3.384 3.285 1.197; H -3.717 1.676 0.500; H -0.882 3.952 1.666; H 0.391 2.758 1.326; H -0.491 3.548 -0.025; C 1.689 -1.516 -2.966; C 1.076 -2.011 -1.665; C 2.110 -2.172 -0.558; C 0.226 -3.258 -1.854; O 0.116 -0.942 -1.249; H 2.379 -2.279 -3.357; H 2.257 -0.587 -2.810; H 0.909 -1.336 -3.720; H 2.677 -1.239 -0.405; H 2.832 -2.956 -0.830; H 1.633 -2.476 0.389; H 0.864 -4.083 -2.204; H -0.558 -3.085 -2.605; H -0.245 -3.565 -0.908"}}], "run_times": ["search over shapes, conformers and spins, with the learned potential OrbMol-v2, 2 runs (15 to 29 atoms): 42 to 103 s each on 4 vCPUs (AMD EPYC).", "ωB97X-D3(BJ) relaxations of a neutral species, with its vibrations, and its single points in four functionals and with spin–orbit coupling, and its ions at that structure, its Hartree–Fock orbitals and its dipole in small fields, in PySCF (29 atoms): 1,734 s on 16 vCPUs (AMD EPYC).", "search over the ions' shapes, conformers and spins, with the learned potential OrbMol-v2, 3 runs (14 to 29 atoms): 39 to 240 s each on 4 vCPUs (AMD EPYC).", "ωB97X-D3(BJ) relaxations of a cation, with its vibrations, and its single points in four functionals and with spin–orbit coupling, in PySCF (29 atoms): 1,859 s on 16 vCPUs (AMD EPYC).", "ωB97X-D3(BJ) relaxations of an anion, in PySCF (29 atoms): 1,570 s on 16 vCPUs (AMD EPYC).", "ωB97X-D3(BJ) relaxations of a neutral species, with its vibrations, and its single points in four functionals and with spin–orbit coupling, and its ions at that structure, its Hartree–Fock orbitals and its dipole in small fields, in PySCF (15 atoms): 552 s on 8 vCPUs (Intel Xeon).", "ωB97X-D3(BJ) relaxations of a cation, with its vibrations, and its single points in four functionals and with spin–orbit coupling, in PySCF (15 atoms): 219 s on 8 vCPUs (AMD EPYC).", "ωB97X-D3(BJ) relaxations of an anion, with its vibrations, and its single points in four functionals and with spin–orbit coupling, in PySCF (15 atoms): 703 s on 8 vCPUs (AMD EPYC).", "ωB97X-D3(BJ) relaxations of a neutral species, with its vibrations, and its single points in four functionals and with spin–orbit coupling, and its ions at that structure, its Hartree–Fock orbitals and its dipole in small fields, in PySCF (14 atoms): 989 s on 4 vCPUs (AMD EPYC).", "ωB97X-D3(BJ) relaxations of a cation, with its vibrations, and its single points in four functionals and with spin–orbit coupling, in PySCF (14 atoms): 421 s on 4 vCPUs (AMD EPYC).", "ωB97X-D3(BJ) relaxations of an anion, with its vibrations, and its single points in four functionals and with spin–orbit coupling, in PySCF (14 atoms): 438 s on 4 vCPUs (AMD EPYC)."]}